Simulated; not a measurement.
{"formula": "PbCr4S8", "space_group": "C2/m", "property": "band gap", "method": {"name": "HSE06, without phonons or spin–orbit coupling", "program": "dft", "known_error": "In our tests HSE06 left no gap in two magnets that are measured to have one of about 1 eV or more."}, "notes": ["The calculation keeps the crystal's symmetry, so it could miss a gap that needs orbitals or charges to order, or atoms to pair.", "The remaining notes are on the crystal's structure and ground state.", "Without a U, r²SCAN can turn an insulating sulfide or selenide with moments into a metal, as r²SCAN did GaV₄S₈ in our tests, though most such metals had no gap in HSE06 either.", "r²SCAN can give a metal moments that are too large, or that the real one lacks, and can choose the wrong order."], "caution": "The crystal's structure or ground state is in some doubt; see the notes after the results.", "values": {"band_gap_eV": 0.0}, "structure": {"cell": {"a": 11.854, "b": 6.831, "c": 8.957, "beta": 129.28}, "sites": [["Pb", "2a", 0, 0, 0], ["Cr", "4h", 0, 0.2706, 0.5], ["Cr", "4i", 0.2603, 0, 0.5119], ["S", "4i", 0.0002, 0, 0.3262], ["S", "4i", 0.4832, 0, 0.2923], ["S", "8j", 0.2404, 0.2461, 0.3066]], "relaxed_in": "r²SCAN", "starting_structure": "a calculated one from the Alexandria database"}, "ground_state": {"method": "r²SCAN", "program": "dft", "energy_above_hull_meV_per_atom": 45, "band_gap_eV": 0.0, "band_gap_with_spin_orbit_eV": 0.0, "magnetic_order": "ferromagnetic", "kind_of_order_is_decided_in_this_method": false}, "notes_on_the_results": {"notes": ["The valence and conduction bands overlap, by at least 0.56 eV.", "It isn't counted as a half-metal in HSE06: the minority spin has a gap of 2.31 eV, but the Fermi level lies at or beyond its lower edge.", "The remaining notes are on the crystal's structure and ground state.", "The magnetic order is undecided, since the lowest states are too close to rank with confidence."]}, "run_times": {"this_property": ["HSE06 single point with band energies, 2 runs (13 atoms, 60 k-points, bands at 14 k-points, spin-polarised): 2.8 to 2.9 min each on 16 vCPUs (Intel Xeon).", "PBEsol+U single point, 6 runs (13 atoms, 16 k-points, spin-polarised): 16 to 26 s each on 4 vCPUs (Intel Xeon), summing to 2.0 min.", "PBEsol+U search for the lowest filling of the orbitals (13 atoms, 16 k-points, spin-polarised, light settings): 19 s on 4 vCPUs (Intel Xeon).", "Together these used 1.7 vCPU-hours."]}}